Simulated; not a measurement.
{"formula": "C10H11NO2", "space_group": "P-1", "property": "spin–orbit splittings at the band edges", "method": {"name": "r²SCAN with spin–orbit coupling", "program": "dft", "known_error": "In our tests on 11 semiconductors with no atom heavier than tellurium, r²SCAN's split-off energies were typically 5% under the measured ones (in Carrier and Wei, arXiv:cond-mat/0403409), while its gaps are usually too narrow, and its spin splittings have had only one test against measurement (Sakano et al., arXiv:1205.3005)."}, "notes": ["The bands, and so the gap, were made self-consistent with spin–orbit coupling, with no atom moved.", "The crystal has an inversion, which with time reversal keeps every level twofold, so no band's spins are split.", "Coordinates of k are in the reciprocal axes of the conventional cell.", "The remaining notes are on the crystal's structure and ground state.", "In a crystal of molecules, the gap in r²SCAN+rVV10 was typically 35 to 45% narrower than by G₀W₀ in our tests."], "structure": {"cell": {"a": 5.381, "b": 7.061, "c": 11.262, "alpha": 102.42, "beta": 94.33, "gamma": 99.35}, "sites": [["C", "2i", 0.0133, 0.3134, 0.0738], ["C", "2i", 0.2368, 0.8263, 0.9611], ["C", "2i", 0.2631, 0.5447, 0.2579], ["C", "2i", 0.2671, 0.6003, 0.3849], ["C", "2i", 0.2949, 0.1107, 0.3268], ["C", "2i", 0.3098, 0.2115, 0.5969], ["C", "2i", 0.3168, 0.2617, 0.7234], ["C", "2i", 0.4735, 0.7696, 0.5926], ["C", "2i", 0.4733, 0.6169, 0.2035], ["C", "2i", 0.4794, 0.7204, 0.4579], ["H", "2i", 0.0951, 0.6153, 0.7564], ["H", "2i", 0.1049, 0.5465, 0.4278], ["H", "2i", 0.1231, 0.1667, 0.3502], ["H", "2i", 0.1423, 0.12, 0.5415], ["H", "2i", 0.1571, 0.209, 0.7683], ["H", "2i", 0.2225, 0.963, 0.9321], ["H", "2i", 0.28, 0.8615, 0.0601], ["H", "2i", 0.2704, 0.959, 0.3383], ["H", "2i", 0.3204, 0.1099, 0.2318], ["H", "2i", 0.3909, 0.7644, 0.9191], ["H", "2i", 0.4742, 0.5779, 0.1056], ["O", "2i", 0.1737, 0.3255, 0.0027], ["O", "2i", 0.2799, 0.715, 0.6364], ["N", "2i", 0.0469, 0.4184, 0.1927]], "relaxed_in": "r²SCAN+rVV10", "starting_structure": "a measured one from the Crystallography Open Database"}, "values": {"r²SCAN_gap_without_the_coupling_eV": 2.68, "r²SCAN_gap_with_the_coupling_eV": 2.68, "valence_top_at": "near k = (0.48, −0.52, 0.54)", "conduction_bottom_at": "near k = (−0.5, 0.46, 0.25)", "valence_spin_splitting_meV": 0, "valence_spin_splitting_coefficient_α_eV_Å": 0, "conduction_spin_splitting_meV": 0, "conduction_spin_splitting_coefficient_α_eV_Å": 0}, "ground_state": {"method": "r²SCAN+rVV10", "program": "dft", "energy_above_hull_meV_per_atom": 146, "magnetic_order": "none"}, "notes_on_the_results": {"notes": ["Without the coupling, neither edge is a threefold level that lies clear of the other bands, so no split-off energy is given.", "The remaining notes are on the crystal's structure and ground state.", "Its volume ends 6% smaller than in the measured structure from which it began. The calculation leaves out thermal and zero-point expansion."]}, "run_times": {"this_property": ["r²SCAN single point, 2 runs (48 atoms): 8 s (24 k-points) and 21 s (120 k-points) on 16 vCPUs (Intel Xeon).", "r²SCAN single point with band energies, 3 runs (48 atoms, 24 k-points): from 10 s (bands at 15 k-points) to 14 s (bands at 46 k-points) on 16 vCPUs, summing to 38 s.", "r²SCAN+SOC single point with band energies (48 atoms, 24 k-points, with a search for the band edges over many further k-points): 37 s on 16 vCPUs (Intel Xeon).", "Together these used 28 vCPU-minutes."]}}